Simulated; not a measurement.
{"material": "amorphous SiO₂/largely crystalline HfO₂ with an oxide layer of 75% Nb and 25% La", "family": "dipole layers between amorphous silica and largely crystalline hafnia", "design": {"dopant": "Nb", "codopant": "La", "share": 25}, "added_cations_1e14_per_cm2": {"La": 1.81, "Nb": 5.44}, "method": "Learned potentials made this structure. NEP89 quenched the two films, and PET-MAD relaxed them, and then, with every mass set to 25 u, melted the middle of the stack at 5000 K, held it at 3200 K for 4.5 ps, cooled it to 1400 K in 9 ps and then to 100 K, and relaxed it. r²SCAN at 500 eV (PAW, Γ point, dipole correction) then relaxed it for up to 12 steps, towards 0.12 eV/Å. Atoms tagged 0 stayed where the potentials put them, and those tagged 2 moved as one body. The undoped stacks' and crystalline oxides' values were calculated beforehand in the DFT code, with the same PAW files. A threshold shift is the vacuum step of a blank, which is the same stack with a layer of HfO₂, less this stack's.", "check_against_measurements": "This method missed its check: for six elements, differences between mean shifts were 0.32 V off, where 0.25 was allowed and predicting no change gives 0.44. That supports a large change's direction, and not its size. The other quantities are unchecked. No measured shift was compared for Nb.", "limits": "There is no silicon channel, gate metal or fixed charge, and the layer was put at the interface by hand. The potentials have no explicit long-range electrostatics. PET-MAD's energies favour large dipoles more than r²SCAN's do, so it probably exaggerates differences between layers. The slab's free faces can set its gap. The melt's height is fixed by an assumed volume for each oxide, which the added thickness mostly repeats.", "note": "This is one small glass. Its step scatters from glass to glass by 0.6 to 1.2 V, depending on the layer, so only the mean of many is a prediction. A state's shares are as the DFT code divides it among the atoms, and another division would give other shares.", "zero_of_the_shifts": "The blank only adds HfO₂ to HfO₂, which should shift nothing, yet its vacuum step lies 0.26 ± 0.05 V from that of the stack with no layer, for an unknown cause. So the zero of these shifts is unsure by about that much, and those from the blank were mostly more negative than the measured ones. This layer's mean shift is negative from the blank and positive from the stack with no layer, so the calculation doesn't show which way it moves a threshold.", "threshold_shift_of_all_cells_V": {"mean": -0.256, "standard_error": 0.071, "cells": 127, "mean_from_the_stack_with_no_layer": 0.009}, "left_out_of_the_mean_because": "the gap was under 0.2 eV", "r2SCAN": {"vacuum_step_hafnia_less_silica_eV": -2.619, "slab_gap_eV": 0.044, "highest_filled_state_shares": {"O": 0.95, "Si": 0.05, "Hf": 0.0, "Nb": 0.0, "La": 0.0}, "lowest_empty_state_shares": {"O": 0.3, "Si": 0.01, "Hf": 0.03, "Nb": 0.66, "La": 0.01}, "threshold_shift_V": 0.794, "largest_force_left_eV_per_angstrom": 0.642, "dopants": {"La": {"effective_coordination_number": 4.14, "oxygen_bond_angstrom": 2.352, "share_of_its_oxygens_on_Si": 0.4, "share_of_its_oxygens_on_Hf": 0.3}, "Nb": {"effective_coordination_number": 4.78, "oxygen_bond_angstrom": 1.938, "share_of_its_oxygens_on_Si": 0.3, "share_of_its_oxygens_on_Hf": 0.59}}, "Si_O_Si_bridges": 42, "oxygens_on_one_Si": 12, "O_O_bonds": 0}, "structure_from_the_learned_potentials": {"cell_angstrom": [10.5, 10.5, 30.0], "elements": "O Si O O O O O O Si Si O O O Si O O O Si O O Si O O O Si Si O Si Si Si Si O O O O O O Si Si O Si O Si O O O O O Si Si O O O Si O O O Si O O Si O Si O O Si Si O O O O O Hf O O O Hf O O O O O O O O O Hf O Hf O O O O O O O Hf O O O O O Hf O Hf O O O Hf O Hf Hf Hf O O O Hf O Hf Hf O O O Hf Hf O Hf O Hf O O Hf O O O Hf O Hf Hf Hf O Hf O O O O Nb O O Nb O Nb O O O O O O O O O Nb La O La O Nb O Nb O", "tags": "11000011000111110101000110110001100010001001010111000100100101010110100021211122221122221212212211122111121222221212111121122122212211111212211111111111111111111111111111", "positions_angstrom": [[9.29, 5.251, 9.884], [2.474, 1.082, 9.578], [7.84, 9.416, 5.859], [8.157, 5.403, 7.648], [1.144, 0.239, 6.106], [3.814, 4.537, 5.846], [5.496, 9.075, 10.559], [6.435, 0.907, 9.979], [5.002, 1.686, 6.381], [2.759, 5.348, 6.809], [5.724, 2.92, 5.635], [5.952, 9.145, 13.202], [3.883, 0.257, 9.338], [3.817, 3.196, 11.272], [8.113, 6.699, 11.688], [3.733, 2.634, 12.798], [7.448, 3.324, 9.157], [9.532, 6.614, 10.791], [1.737, 1.59, 8.228], [2.666, 8.171, 15.143], [8.158, 5.497, 6.02], [0.932, 2.723, 5.908], [3.029, 6.828, 6.227], [5.517, 5.851, 10.106], [7.608, 5.917, 12.982], [9.995, 9.21, 8.911], [9.816, 8.09, 10.163], [4.334, 0.412, 16.91], [6.322, 9.556, 6.425], [4.019, 7.942, 6.843], [8.679, 4.283, 8.698], [4.34, 6.045, 20.943], [0.182, 6.355, 11.889], [1.177, 5.092, 6.708], [6.14, 9.698, 8.043], [0.122, 8.522, 5.863], [1.246, 9.066, 13.122], [4.744, 5.787, 8.705], [5.435, 4.437, 6.09], [9.903, 0.354, 8.961], [4.958, 5.793, 11.607], [5.652, 0.36, 5.764], [0.051, 3.935, 6.485], [3.688, 4.813, 11.55], [9.838, 3.474, 7.88], [5.192, 3.083, 10.415], [8.956, 8.503, 7.899], [1.891, 0.821, 13.399], [2.02, 10.19, 12.187], [6.17, 2.362, 9.318], [4.578, 7.365, 8.279], [5.369, 8.294, 6.011], [9.338, 4.465, 5.532], [4.888, 8.816, 12.009], [8.583, 6.984, 5.62], [2.973, 9.179, 6.752], [1.665, 0.155, 10.706], [1.333, 9.26, 6.709], [5.412, 1.902, 7.926], [3.674, 9.616, 17.66], [9.041, 8.372, 6.277], [4.5, 7.238, 12.168], [1.845, 1.586, 6.608], [6.128, 5.199, 12.638], [5.596, 4.886, 7.652], [6.466, 8.374, 14.508], [5.462, 10.231, 9.41], [3.397, 1.702, 6.198], [2.684, 2.482, 10.397], [3.217, 5.222, 8.391], [0.969, 8.95, 8.266], [6.674, 5.241, 5.391], [6.517, 7.726, 24.183], [3.565, 0.396, 15.454], [10.473, 5.987, 24.556], [0.371, 8.353, 19.2], [10.18, 2.335, 17.274], [9.231, 2.216, 20.863], [2.415, 9.483, 24.603], [5.22, 9.474, 24.552], [2.733, 4.228, 22.779], [0.014, 4.239, 22.593], [4.261, 9.378, 20.854], [4.865, 7.328, 18.459], [2.416, 5.977, 24.597], [7.989, 0.729, 22.792], [6.515, 0.726, 24.179], [7.661, 9.479, 24.609], [10.314, 4.226, 20.379], [0.02, 0.73, 22.596], [9.13, 9.691, 20.9], [10.465, 2.49, 24.547], [2.739, 0.728, 22.788], [9.212, 6.711, 18.409], [5.27, 7.72, 22.594], [7.992, 7.733, 22.798], [4.409, 0.724, 19.976], [4.161, 2.429, 20.916], [9.123, 1.077, 15.672], [5.263, 4.225, 22.586], [2.409, 2.482, 24.598], [3.869, 5.689, 16.314], [8.279, 0.706, 19.841], [10.366, 0.67, 18.876], [7.467, 4.216, 17.622], [0.022, 7.744, 22.603], [7.536, 2.356, 13.865], [7.986, 4.234, 22.786], [3.854, 5.977, 23.069], [7.656, 2.479, 24.598], [9.104, 5.983, 23.082], [1.266, 4.231, 24.176], [1.534, 9.64, 18.312], [5.269, 0.722, 22.591], [5.892, 0.408, 16.408], [5.218, 5.97, 24.548], [5.295, 7.733, 20.42], [8.651, 4.879, 13.651], [9.146, 7.713, 20.239], [8.365, 7.531, 16.738], [5.214, 2.478, 24.545], [8.92, 3.665, 16.152], [8.087, 1.617, 17.969], [1.271, 7.733, 24.186], [1.266, 0.732, 24.181], [2.295, 0.188, 19.844], [3.855, 9.478, 23.075], [7.661, 5.976, 24.607], [9.099, 2.483, 23.073], [6.684, 4.191, 19.468], [10.471, 9.491, 24.567], [3.85, 2.479, 23.068], [4.175, 1.549, 18.041], [9.489, 3.77, 18.593], [6.36, 0.483, 19.799], [2.861, 3.789, 17.217], [3.824, 4.337, 18.784], [6.511, 4.227, 24.174], [0.753, 1.147, 20.692], [9.108, 9.483, 23.087], [2.74, 7.731, 22.791], [4.953, 4.226, 20.332], [1.317, 2.929, 20.68], [9.236, 5.879, 21.004], [1.524, 2.524, 17.876], [2.15, 7.662, 17.644], [4.015, 7.393, 16.831], [3.58, 9.716, 12.274], [0.6, 2.66, 15.396], [9.148, 3.06, 14.299], [8.294, 9.411, 17.812], [0.654, 6.471, 17.886], [6.08, 3.39, 16.557], [5.322, 8.126, 15.61], [10.156, 7.143, 16.059], [0.019, 2.796, 13.032], [1.329, 5.116, 16.83], [0.975, 10.116, 16.385], [7.682, 9.091, 15.344], [7.196, 7.826, 20.052], [3.251, 3.0, 15.381], [2.06, 9.878, 14.915], [5.444, 3.349, 14.494], [7.226, 6.98, 14.16], [0.908, 6.656, 13.873], [1.941, 4.654, 13.664], [7.767, 0.263, 16.609], [0.99, 5.574, 19.47], [1.855, 2.886, 13.937], [7.197, 6.011, 16.852]]}, "structure_after_r2SCAN": {"cell_angstrom": [10.5, 10.5, 30.0], "elements": "O Si O O O O O O Si Si O O O Si O O O Si O O Si O O O Si Si O Si Si Si Si O O O O O O Si Si O Si O Si O O O O O Si Si O O O Si O O O Si O O Si O Si O O Si Si O O O O O Hf O O O Hf O O O O O O O O O Hf O Hf O O O O O O O Hf O O O O O Hf O Hf O O O Hf O Hf Hf Hf O O O Hf O Hf Hf O O O Hf Hf O Hf O Hf O O Hf O O O Hf O Hf Hf Hf O Hf O O O O Nb O O Nb O Nb O O O O O O O O O Nb La O La O Nb O Nb O", "tags": "11000011000111110101000110110001100010001001010111000100100101010110100021211122221122221212212211122111121222221212111121122122212211111212211111111111111111111111111111", "positions_angstrom": [[9.334, 5.215, 9.889], [2.473, 1.062, 9.546], [7.84, 9.416, 5.859], [8.157, 5.403, 7.648], [1.144, 0.239, 6.106], [3.814, 4.537, 5.846], [5.507, 9.061, 10.519], [6.404, 0.928, 10.005], [5.002, 1.686, 6.381], [2.759, 5.348, 6.809], [5.724, 2.92, 5.635], [6.075, 9.024, 13.112], [3.889, 0.258, 9.317], [3.793, 3.26, 11.13], [7.929, 6.497, 11.582], [3.818, 2.72, 12.664], [7.448, 3.324, 9.157], [9.424, 6.581, 10.816], [1.737, 1.59, 8.228], [3.11, 8.32, 14.993], [8.158, 5.497, 6.02], [0.932, 2.723, 5.908], [3.029, 6.828, 6.227], [5.488, 5.884, 10.118], [7.469, 5.707, 12.896], [9.995, 9.21, 8.911], [9.789, 8.028, 10.169], [4.674, 0.531, 16.762], [6.322, 9.556, 6.425], [4.019, 7.942, 6.843], [8.679, 4.283, 8.698], [4.62, 6.155, 20.798], [-0.117, 6.383, 12.124], [1.177, 5.092, 6.708], [6.14, 9.698, 8.043], [0.122, 8.522, 5.863], [1.449, 9.126, 13.126], [4.744, 5.787, 8.705], [5.435, 4.437, 6.09], [9.903, 0.354, 8.961], [4.818, 5.833, 11.57], [5.652, 0.36, 5.764], [0.051, 3.935, 6.485], [3.562, 4.861, 11.36], [9.838, 3.474, 7.88], [5.179, 3.144, 10.324], [8.956, 8.503, 7.899], [2.022, 0.92, 13.329], [2.134, 10.255, 12.148], [6.175, 2.365, 9.291], [4.578, 7.365, 8.279], [5.369, 8.294, 6.011], [9.338, 4.465, 5.532], [4.928, 8.813, 11.974], [8.583, 6.984, 5.62], [2.973, 9.179, 6.752], [1.704, 0.111, 10.674], [1.333, 9.26, 6.709], [5.412, 1.902, 7.926], [3.924, 9.721, 17.401], [9.041, 8.372, 6.277], [4.346, 7.289, 12.112], [1.845, 1.586, 6.608], [5.896, 5.206, 12.644], [5.596, 4.886, 7.652], [6.774, 8.322, 14.377], [5.461, 10.24, 9.396], [3.397, 1.702, 6.198], [2.648, 2.465, 10.375], [3.217, 5.222, 8.391], [0.969, 8.95, 8.266], [6.674, 5.241, 5.391], [6.758, 7.824, 24.031], [3.928, 0.678, 15.284], [10.714, 6.085, 24.404], [0.641, 8.483, 19.094], [10.465, 2.517, 17.14], [9.428, 2.225, 20.619], [2.656, 9.582, 24.451], [5.461, 9.573, 24.4], [2.975, 4.326, 22.627], [0.255, 4.337, 22.441], [4.504, 9.472, 20.72], [5.079, 7.489, 18.37], [2.657, 6.076, 24.445], [8.23, 0.827, 22.64], [6.756, 0.824, 24.027], [7.902, 9.578, 24.457], [10.485, 4.305, 20.193], [0.261, 0.828, 22.444], [9.426, 9.847, 20.726], [10.707, 2.589, 24.395], [2.98, 0.826, 22.636], [9.448, 6.912, 18.349], [5.511, 7.818, 22.442], [8.233, 7.831, 22.646], [4.648, 0.833, 19.875], [4.384, 2.548, 20.784], [9.782, 1.103, 15.613], [5.504, 4.323, 22.435], [2.65, 2.58, 24.446], [4.049, 5.883, 16.198], [8.502, 0.708, 19.439], [10.661, 0.778, 18.59], [7.544, 4.182, 17.396], [0.263, 7.842, 22.451], [7.715, 1.669, 14.354], [8.227, 4.332, 22.634], [4.095, 6.075, 22.918], [7.898, 2.578, 24.446], [9.345, 6.081, 22.93], [1.507, 4.33, 24.024], [1.792, 9.761, 18.165], [5.51, 0.82, 22.44], [6.194, 0.542, 16.201], [5.46, 6.069, 24.396], [5.578, 7.852, 20.295], [8.154, 4.32, 13.443], [9.431, 7.837, 20.17], [8.505, 7.656, 16.737], [5.456, 2.576, 24.393], [9.026, 3.719, 15.976], [8.282, 1.76, 17.642], [1.513, 7.831, 24.034], [1.507, 0.83, 24.029], [2.533, 0.295, 19.702], [4.096, 9.577, 22.923], [7.903, 6.074, 24.455], [9.34, 2.582, 22.921], [6.882, 4.158, 19.294], [10.712, 9.589, 24.415], [4.091, 2.577, 22.916], [4.487, 1.593, 17.954], [9.689, 3.911, 18.419], [6.599, 0.588, 19.666], [3.13, 4.053, 16.979], [4.053, 4.437, 18.63], [6.753, 4.325, 24.023], [0.902, 1.21, 20.502], [9.349, 9.581, 22.935], [2.981, 7.829, 22.639], [5.174, 4.331, 20.169], [1.473, 2.989, 20.505], [9.46, 5.966, 20.872], [1.818, 2.747, 17.652], [2.375, 7.803, 17.484], [4.278, 7.569, 16.713], [3.733, 9.864, 12.312], [0.732, 3.024, 15.249], [9.265, 2.834, 14.261], [8.439, 9.644, 17.62], [0.857, 6.64, 17.765], [6.02, 3.595, 16.318], [5.763, 8.174, 15.63], [10.291, 7.268, 16.006], [0.053, 2.682, 12.937], [1.535, 5.33, 16.645], [1.358, 10.21, 16.214], [8.041, 9.122, 15.072], [7.482, 8.006, 19.904], [3.359, 3.195, 15.149], [2.47, 10.023, 14.796], [5.617, 2.923, 14.284], [7.412, 6.852, 14.073], [1.085, 6.838, 13.868], [1.94, 4.771, 13.362], [8.112, 0.412, 16.174], [1.187, 5.665, 19.31], [1.964, 3.042, 13.758], [7.425, 6.078, 16.888]]}, "run_times": ["melt and quench of 2 cells with the learned potential PET-MAD, 64 runs (170 atoms): 2,543 to 5,488 s each on 4 vCPUs (AMD EPYC, Intel Xeon).", "r²SCAN relaxation, 128 runs (170 atoms): 110 to 845 s each on 16 vCPUs (AMD EPYC, Intel Xeon).", "HSE06 single point, 4 runs (170 atoms): 463 to 545 s each on 16 vCPUs (AMD EPYC)."]}